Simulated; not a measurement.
{"formula": "Sr2Bi2O7", "space_group": "Imma", "property": "point defect", "of": {"defect": "Li on Sr's site", "site": ["Sr", "4a", 0, 0, 0]}, "method": {"name": "HSE06 supercell at one k-point, with the atoms held where r²SCAN left them after a search in PBEsol, and corrected for its size", "program": "VASP 6.6.1, with our DFT code for the band gap and the permittivities, and pydefect 0.10.1 for the correction", "known_error": "Only two deep acceptors' levels were checked, which were 0.06 and 0.13 eV deeper than measured; it binds localised holes less deeply than our study in r²SCAN, by up to 2 eV in the widest gaps."}, "notes": ["Charges from +1 to −1 were calculated, in a supercell of 88 atoms whose images lie 11.1 Å apart. There, at one mean-value k-point, away from Γ, VASP relaxed twelve defect structures with PBEsol, and then, with r²SCAN, the best at each charge that the defect held. A relaxation stops, often at its first step in the second functional, once it is predicted to gain under 4 meV more in the first or 8 meV in the second, and that gain is counted. One that runs out of steps may have up to 50 meV left. The size correction (after Kumagai and Oba) uses a static permittivity of 15 to 24 by axis. Of two sites it is on the one that is lowest at a charge of −1, by 0.15 eV in PBEsol. Its other charges were started only there, and on another site its levels may differ.", "This Li has no valence electron left to give once the defect's charge is −1, so at +1 the further holes are on the host's atoms. Only the nearest neighbours are listed, so longer bonds may be left out."], "caution": "Some of these results are doubtful; see the notes after them.", "structure": {"cell": {"a": 7.814, "b": 10.811, "c": 7.892}, "sites": [["Sr", "4a", 0, 0, 0], ["Sr", "4c", 0.25, 0.25, 0.25], ["Bi", "4b", 0, 0, 0.5], ["Bi", "4d", 0.25, 0.25, 0.75], ["O", "4e", 0, 0.25, 0.8526], ["O", "8h", 0, 0.0949, 0.2747], ["O", "16j", 0.2115, 0.1185, 0.5599]], "relaxed_in": "r²SCAN", "starting_structure": "a guess, made by putting other elements into another crystal's structure, and relaxing or resizing it with learned potentials"}, "values": {"host_band_gap_eV": 1.67, "stable_charges": [1, -1], "further_charges_may_be_stable": true, "transition_levels": [{"charges": "+1/-1", "above_valence_band_eV": 0.85, "below_conduction_band_eV": 0.82}]}, "ground_state": {"method": "r²SCAN", "program": "our DFT code", "energy_above_hull_meV_per_atom": 0, "magnetic_order": "none"}, "notes_on_the_results": {"notes": ["VASP then ran HSE06 on three of the defect's structures and on the perfect cell, with the atoms held. Those are the states that were stable in r²SCAN or might become so, and the hybrid hasn't tested any other charge. The valence-band top is the perfect cell's highest level, moved by r²SCAN's step from its k-point to the true top, and the gap of 1.7 eV is HSE06's by our DFT code. These values leave out spin–orbit coupling, which widens the ground state's gap by 0.04 eV.", "As the Fermi level rises through the gap, the defect's charge goes from +1 to −1. (+1/−1) lies 0.85 eV above the valence-band top and 0.82 eV below the conduction-band bottom. It takes more than one electron at once, but there the charge 0 lies 0.02 eV higher, so near that a negative U isn't shown.", "Counting from the valence-band top, the study from r²SCAN's energies, in the same gap, has (+1/0) at 0.66 eV; (0/−1) at 0.71 eV. That study's energy at a charge of 0 isn't plain r²SCAN's, whose self-interaction tends to spread a carrier. The trapped hole's energy is taken from its orbital, as calculated in the same structure without that carrier.", "At a charge of −1, it has 4 O at 2.08 to 2.39 Å, where Sr had 6 O at 2.40 to 2.64 Å (of which 2 O are now 3.20 Å away), and lies 0.6 Å off the site. At a charge of +1, it has 3 O at 1.88 to 2.01 Å, where Sr had 6 O at 2.40 to 2.64 Å (of which 3 O are now 3.39 to 4.01 Å away), and lies 0.9 Å off the site, and one O atom has moved 1.4 Å away from the defect's site, and two O have formed a bond of 1.50 Å.", "At a charge of 0, HSE06 leaves a force of 1.6 eV/Å, net of any in the perfect cell, on an atom of a localised state that misses being stable by 0.02 eV, so that state might gain up to some tenths of an eV by relaxing. With self-interaction taken out, the study in r²SCAN traps a hole 0.71 eV from the valence-band top, at a charge of 0. Methods can differ by half an eV or more on such a carrier, even on one structure.", "The remaining notes are on the crystal's structure and ground state.", "At its size, the gap in r²SCAN is typically 20 to 40% too narrow, by our tests, and can be under half the real one."]}, "run_times": {"this_property": ["Our DFT code, r²SCAN single point (22 atoms, 3×3×3 k-mesh): 12 s on 4 vCPUs (AMD EPYC).", "Our DFT code, HSE06 single point with band energies (22 atoms, 48 k-points, bands at 3 k-points): 16 min on 16 vCPUs (AMD EPYC).", "Our DFT code, r²SCAN single point with band energies (22 atoms, 4×4×4 k-mesh, bands at 4 k-points): 23 s on 4 vCPUs (AMD EPYC).", "Our DFT code, r²SCAN DFPT Γ-point phonons, permittivity and Born charges with their ground state (22 atoms, 4×4×4 k-mesh, further k-points of its own for the field's response): 2.1 min on 16 vCPUs (AMD EPYC).", "pydefect, finite-size charge corrections, 26 runs: 2 to 6 s each on 4 vCPUs (AMD EPYC), summing to 92 s.", "Its runs, timed or not, include those on the perfect crystal, and the semilocal search for the defect's structures."]}}